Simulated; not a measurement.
{"formula": "In4GeS3", "space_group": "Pmmn", "property": "band gap", "method": {"name": "HSE06, without phonons or spin–orbit coupling, but for the values that name the coupling", "program": "dft", "known_error": "In our tests HSE06 closed several narrow gaps, of up to 0.3 eV, and an optical one of 0.75 eV. A zero can also be false where the real crystal has a lower symmetry."}, "notes": ["The calculation keeps the crystal's symmetry, so it could miss a gap that needs orbitals or charges to order, or atoms to pair."], "structure": {"origin_choice": 2, "cell": {"a": 5.562, "b": 8.471, "c": 8.628}, "sites": [["In", "2a", 0.25, 0.25, 0.1874], ["In", "2b", 0.25, 0.75, 0.1285], ["In", "4e", 0.25, 0.0239, 0.6604], ["Ge", "2a", 0.25, 0.25, 0.8748], ["S", "2b", 0.25, 0.75, 0.7927], ["S", "4e", 0.25, -0.0035, 0.3605]], "relaxed_in": "r²SCAN+rVV10", "starting_structure": "a calculated one from the Alexandria database"}, "values": {"band_gap_eV": 0.0, "band_gap_with_spin_orbit_eV": 0.0}, "ground_state": {"method": "r²SCAN+rVV10", "program": "dft", "energy_above_hull_meV_per_atom": 125, "band_gap_eV": 0.0, "magnetic_order": "none"}, "notes_on_the_results": {"notes": ["When HSE06 is made self-consistent with spin–orbit coupling, there is still no gap."]}, "run_times": {"this_property": ["HSE06 single point with band energies (16 atoms, 54 k-points, bands at 8 k-points): 4.0 min on 32 vCPUs (AMD EPYC).", "r²SCAN+SOC single point with band energies (16 atoms, 72 k-points, with a search for the band edges over many further k-points): 30 s on 16 vCPUs (AMD EPYC).", "HSE06+SOC single point with band energies (16 atoms, 54 k-points, bands at 3 k-points): 2.0 h on 16 vCPUs (AMD EPYC).", "r²SCAN single point (16 atoms, 24 k-points): 17 s on 4 vCPUs (Intel Xeon).", "r²SCAN single point (16 atoms, 224 k-points): 16 s on 16 vCPUs (AMD EPYC).", "r²SCAN single point with band energies (16 atoms, 128 k-points, bands at 120 k-points): 24 s on 16 vCPUs (AMD EPYC).", "Together these used 35 vCPU-hours."]}}